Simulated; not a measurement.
{"material": "amorphous SiO₂/largely crystalline HfO₂ with an oxide layer of 75% P and 25% Zr", "family": "dipole layers between amorphous silica and largely crystalline hafnia", "design": {"dopant": "Zr", "codopant": "P", "share": 75}, "added_cations_1e14_per_cm2": {"P": 5.44, "Zr": 1.81}, "method": "Learned potentials made this structure. NEP89 quenched the two films, and PET-MAD relaxed them, and then, with every mass set to 25 u, melted the middle of the stack at 5000 K, held it at 3200 K for 4.5 ps, cooled it to 1400 K in 9 ps and then to 100 K, and relaxed it. r²SCAN at 500 eV (PAW, Γ point, dipole correction) then relaxed it for up to 12 steps, towards 0.12 eV/Å. Atoms tagged 0 stayed where the potentials put them, and those tagged 2 moved as one body. The undoped stacks' and crystalline oxides' values were calculated beforehand in the DFT code, with the same PAW files. A threshold shift is the vacuum step of a blank, which is the same stack with a layer of HfO₂, less this stack's. In trials with P alone, no chain of bonds joined the silica to the hafnia in 3 of 16 cells. The shift of such a cell is that of two separate faces with the oxide between them, and not of a bonded gate stack.", "check_against_measurements": "This method missed its check: for six elements, differences between mean shifts were 0.32 V off, where 0.25 was allowed and predicting no change gives 0.44. That supports a large change's direction, and not its size. The other quantities are unchecked. No measured shift was compared for P. No measured shift was compared for Zr.", "limits": "There is no silicon channel, gate metal or fixed charge, and the layer was put at the interface by hand. The potentials have no explicit long-range electrostatics. PET-MAD's energies favour large dipoles more than r²SCAN's do, so it probably exaggerates differences between layers. The slab's free faces can set its gap. The melt's height is fixed by an assumed volume for each oxide, which the added thickness mostly repeats.", "note": "This is one small glass. Its step scatters from glass to glass by 0.6 to 1.2 V, depending on the layer, so only the mean of many is a prediction. A state's shares are as the DFT code divides it among the atoms, and another division would give other shares.", "zero_of_the_shifts": "The blank only adds HfO₂ to HfO₂, which should shift nothing, yet its vacuum step lies 0.26 ± 0.05 V from that of the stack with no layer, for an unknown cause. So the zero of these shifts is unsure by about that much, and those from the blank were mostly more negative than the measured ones.", "threshold_shift_of_all_cells_V": {"mean": -0.471, "standard_error": 0.108, "cells": 128, "mean_from_the_stack_with_no_layer": -0.206}, "r2SCAN": {"vacuum_step_hafnia_less_silica_eV": -1.138, "slab_gap_eV": 3.879, "highest_filled_state_shares": {"O": 0.94, "Si": 0.0, "Hf": 0.03, "P": 0.0, "Zr": 0.02}, "lowest_empty_state_shares": {"O": 0.43, "Si": 0.0, "Hf": 0.56, "P": 0.0, "Zr": 0.0}, "threshold_shift_V": -0.638, "largest_force_left_eV_per_angstrom": 0.065, "dopants": {"P": {"effective_coordination_number": 3.94, "oxygen_bond_angstrom": 1.537, "share_of_its_oxygens_on_Si": 0.25, "share_of_its_oxygens_on_Hf": 0.54}, "Zr": {"effective_coordination_number": 4.81, "oxygen_bond_angstrom": 2.036, "share_of_its_oxygens_on_Si": 0.1, "share_of_its_oxygens_on_Hf": 0.5}}, "Si_O_Si_bridges": 44, "oxygens_on_one_Si": 8, "O_O_bonds": 0}, "structure_from_the_learned_potentials": {"cell_angstrom": [10.5, 10.5, 31.0], "elements": "O O Si O Si Si Si O O O O Si O O O O O O O Si O Si O Si O Si Si O O Si O Si O O O O O Si O O Si O Si Si O O Si O O O O Si Si O O O Si O Si O O O O O O O O Si O Si Si O O O O O Hf O O Hf Hf Hf O O Hf O O O O O Hf O O Hf Hf Hf Hf O O O O O Hf O Hf O O O Hf O O O O O O O Hf Hf Hf Hf Hf O Hf Hf O O O O O O Hf O O Hf O O O Hf O O Hf O O O P O P O O O O O Zr O O O O P O O O P P O Zr O O O P O O", "tags": "101011100100100101101010100100100100001110111010000001001110011101100010112121111111211222211212121111211221211222221111112121111111211112211111111111111111111111111111111", "positions_angstrom": [[3.535, 1.336, 10.264], [4.858, 1.587, 7.907], [4.998, 6.95, 9.786], [4.294, 5.002, 6.985], [10.242, 1.46, 11.12], [2.965, 1.301, 11.763], [5.211, 10.467, 13.102], [9.667, 4.363, 6.39], [8.791, 8.791, 8.533], [1.314, 1.314, 11.669], [9.619, 6.216, 8.053], [8.195, 3.984, 7.01], [4.256, 6.434, 11.181], [8.882, 0.385, 5.438], [7.023, 5.058, 6.654], [8.336, 5.098, 10.801], [2.601, 3.229, 6.174], [3.707, 0.023, 12.424], [7.442, 2.504, 10.767], [2.325, 1.642, 6.274], [10.358, 1.486, 15.192], [7.65, 1.052, 6.284], [4.983, 0.054, 14.678], [9.894, 7.629, 8.789], [3.826, 0.082, 16.977], [5.708, 5.776, 7.242], [1.197, 8.036, 6.514], [9.72, 6.19, 12.681], [0.794, 8.129, 8.111], [0.125, 5.529, 6.959], [5.863, 8.249, 10.154], [8.999, 10.402, 8.539], [2.305, 1.253, 7.878], [4.974, 5.825, 16.294], [0.942, 1.291, 5.532], [7.701, 0.554, 7.836], [5.988, 5.991, 8.83], [3.509, 1.893, 8.784], [6.298, 1.13, 12.716], [7.381, 10.212, 10.899], [3.441, 6.057, 12.55], [0.524, 9.231, 5.661], [6.77, 8.774, 11.361], [4.105, 9.706, 15.719], [10.011, 2.997, 10.587], [8.339, 3.732, 8.607], [0.623, 5.952, 13.381], [3.242, 3.494, 8.794], [4.696, 9.592, 7.35], [5.389, 7.23, 6.58], [7.774, 2.646, 6.231], [4.857, 0.524, 6.649], [4.173, 8.086, 7.258], [7.783, 7.579, 11.714], [3.883, 7.493, 8.752], [3.593, 0.827, 5.665], [8.528, 3.603, 10.196], [5.857, 9.045, 12.673], [8.929, 6.508, 11.347], [1.544, 5.079, 7.619], [6.196, 0.616, 5.751], [9.097, 1.202, 12.28], [2.629, 3.25, 14.487], [9.963, 7.262, 10.349], [0.556, 6.672, 5.893], [9.693, 0.462, 9.943], [1.877, 5.716, 12.314], [10.387, 0.167, 6.018], [2.803, 8.039, 6.397], [2.924, 4.26, 7.389], [7.561, 1.152, 11.691], [10.269, 0.291, 7.629], [3.607, 4.139, 20.906], [8.548, 1.125, 22.755], [6.11, 4.519, 23.738], [7.138, 10.437, 21.069], [1.835, 6.265, 24.715], [5.124, 6.231, 22.267], [5.096, 2.716, 22.231], [1.766, 6.397, 20.791], [6.929, 6.716, 19.137], [2.874, 1.055, 18.433], [2.444, 1.037, 21.17], [8.462, 8.11, 22.702], [9.52, 1.017, 24.493], [7.316, 2.958, 20.972], [4.767, 1.489, 19.667], [6.108, 1.018, 23.745], [8.306, 2.766, 24.839], [3.164, 8.017, 24.676], [6.998, 6.271, 23.12], [8.594, 1.161, 18.647], [10.4, 9.25, 16.755], [1.835, 9.762, 24.718], [4.057, 7.965, 22.802], [6.998, 2.768, 23.12], [1.67, 2.918, 21.088], [8.304, 6.261, 24.835], [6.293, 8.079, 20.367], [0.829, 4.647, 21.591], [10.145, 2.577, 20.726], [10.283, 6.147, 20.106], [9.522, 4.517, 24.48], [1.635, 1.657, 16.887], [5.378, 3.271, 20.125], [3.16, 1.015, 24.666], [0.083, 2.759, 23.776], [4.95, 8.315, 15.957], [6.998, 9.769, 23.123], [8.55, 4.439, 22.745], [2.663, 6.182, 22.836], [8.303, 9.763, 24.846], [0.082, 6.264, 23.779], [0.082, 9.763, 23.788], [6.107, 8.019, 23.747], [0.795, 4.512, 25.553], [4.132, 4.545, 22.892], [3.921, 0.963, 22.793], [5.448, 9.808, 19.912], [9.294, 4.514, 20.806], [5.752, 3.999, 16.816], [5.082, 3.216, 14.862], [9.52, 8.017, 24.488], [9.406, 7.887, 20.843], [3.162, 4.519, 24.665], [3.165, 7.895, 21.008], [1.111, 0.269, 18.916], [2.61, 9.728, 22.863], [9.969, 9.898, 20.753], [6.023, 4.788, 18.841], [10.276, 0.689, 17.012], [4.986, 9.787, 22.121], [0.795, 1.017, 25.562], [8.826, 0.994, 20.698], [8.614, 4.582, 18.832], [0.721, 7.925, 21.703], [3.983, 3.566, 17.97], [1.834, 2.764, 24.713], [0.794, 8.011, 25.56], [8.762, 7.805, 18.89], [1.749, 9.529, 20.587], [7.86, 6.144, 21.061], [2.501, 5.526, 18.997], [2.669, 2.814, 22.914], [5.432, 7.178, 16.892], [9.743, 5.82, 16.973], [7.367, 0.922, 17.652], [3.411, 7.079, 13.874], [9.832, 3.303, 17.054], [1.956, 3.061, 19.08], [8.124, 0.601, 16.395], [6.494, 2.197, 17.582], [0.047, 7.584, 17.705], [7.676, 4.458, 16.517], [2.727, 9.19, 14.911], [0.453, 4.778, 14.409], [4.255, 4.789, 13.176], [2.573, 4.238, 18.207], [1.206, 8.014, 19.224], [1.871, 4.395, 16.904], [4.964, 7.399, 18.326], [3.962, 3.409, 13.843], [2.284, 7.696, 14.839], [6.957, 7.136, 17.042], [0.869, 3.11, 15.535], [6.523, 10.282, 18.238], [0.99, 7.486, 13.995], [3.48, 9.833, 19.479], [8.989, 4.539, 17.335], [2.052, 7.173, 16.217], [3.809, 2.507, 12.554]]}, "structure_after_r2SCAN": {"cell_angstrom": [10.5, 10.5, 31.0], "elements": "O O Si O Si Si Si O O O O Si O O O O O O O Si O Si O Si O Si Si O O Si O Si O O O O O Si O O Si O Si Si O O Si O O O O Si Si O O O Si O Si O O O O O O O O Si O Si Si O O O O O Hf O O Hf Hf Hf O O Hf O O O O O Hf O O Hf Hf Hf Hf O O O O O Hf O Hf O O O Hf O O O O O O O Hf Hf Hf Hf Hf O Hf Hf O O O O O O Hf O O Hf O O O Hf O O Hf O O O P O P O O O O O Zr O O O O P O O O P P O Zr O O O P O O", "tags": "101011100100100101101010100100100100001110111010000001001110011101100010112121111111211222211212121111211221211222221111112121111111211112211111111111111111111111111111111", "positions_angstrom": [[3.526, 1.296, 10.243], [4.858, 1.587, 7.907], [4.999, 6.944, 9.783], [4.294, 5.002, 6.985], [10.226, 1.446, 11.122], [2.95, 1.255, 11.738], [5.193, 10.432, 13.08], [9.667, 4.363, 6.39], [8.791, 8.791, 8.533], [1.3, 1.284, 11.65], [9.619, 6.216, 8.053], [8.195, 3.984, 7.01], [4.258, 6.403, 11.16], [8.882, 0.385, 5.438], [7.023, 5.058, 6.654], [8.314, 5.095, 10.778], [2.601, 3.229, 6.174], [3.691, -0.021, 12.397], [7.429, 2.492, 10.759], [2.325, 1.642, 6.274], [10.384, 1.376, 15.09], [7.65, 1.052, 6.284], [4.958, 0.011, 14.654], [9.894, 7.629, 8.789], [3.796, -0.025, 16.94], [5.708, 5.776, 7.242], [1.197, 8.036, 6.514], [9.714, 6.15, 12.652], [0.794, 8.129, 8.111], [0.125, 5.529, 6.959], [5.864, 8.241, 10.141], [8.999, 10.402, 8.539], [2.305, 1.253, 7.878], [4.995, 5.729, 16.15], [0.942, 1.291, 5.532], [7.701, 0.554, 7.836], [5.988, 5.991, 8.83], [3.509, 1.893, 8.784], [6.267, 1.106, 12.69], [7.38, 10.198, 10.89], [3.432, 6.007, 12.512], [0.524, 9.231, 5.661], [6.77, 8.761, 11.352], [4.089, 9.622, 15.671], [9.993, 2.986, 10.593], [8.339, 3.732, 8.607], [0.62, 5.887, 13.329], [3.242, 3.494, 8.794], [4.696, 9.592, 7.35], [5.389, 7.23, 6.58], [7.774, 2.646, 6.231], [4.857, 0.524, 6.649], [4.173, 8.086, 7.258], [7.783, 7.57, 11.7], [3.883, 7.493, 8.752], [3.593, 0.827, 5.665], [8.515, 3.594, 10.197], [5.85, 9.018, 12.656], [8.92, 6.495, 11.331], [1.544, 5.079, 7.619], [6.196, 0.616, 5.751], [9.075, 1.188, 12.271], [2.646, 3.175, 14.451], [9.964, 7.256, 10.345], [0.556, 6.672, 5.893], [9.689, 0.451, 9.938], [1.871, 5.673, 12.255], [10.387, 0.167, 6.018], [2.803, 8.039, 6.397], [2.924, 4.26, 7.389], [7.541, 1.139, 11.682], [10.269, 0.291, 7.629], [3.56, 4.091, 20.827], [8.519, 1.068, 22.658], [6.075, 4.468, 23.643], [7.106, 10.392, 20.978], [1.8, 6.214, 24.62], [5.094, 6.181, 22.178], [5.058, 2.667, 22.146], [1.739, 6.336, 20.716], [6.909, 6.647, 19.035], [2.838, 0.988, 18.362], [2.419, 0.99, 21.061], [8.426, 8.057, 22.601], [9.486, 0.966, 24.398], [7.274, 2.895, 20.891], [4.754, 1.442, 19.562], [6.074, 0.968, 23.65], [8.272, 2.715, 24.744], [3.13, 7.966, 24.581], [6.963, 6.22, 23.025], [8.554, 1.08, 18.549], [10.407, 9.147, 16.664], [1.801, 9.712, 24.624], [4.023, 7.915, 22.711], [6.964, 2.717, 23.025], [1.63, 2.861, 21.007], [8.27, 6.21, 24.74], [6.28, 8.029, 20.244], [0.798, 4.586, 21.519], [10.11, 2.516, 20.639], [10.256, 6.09, 20.032], [9.487, 4.466, 24.385], [1.628, 1.577, 16.805], [5.334, 3.217, 20.045], [3.126, 0.964, 24.571], [0.049, 2.708, 23.682], [4.931, 8.226, 15.865], [6.964, 9.718, 23.028], [8.514, 4.391, 22.652], [2.633, 6.129, 22.75], [8.269, 9.712, 24.751], [0.048, 6.213, 23.684], [0.048, 9.712, 23.693], [6.073, 7.968, 23.652], [0.761, 4.461, 25.458], [4.099, 4.499, 22.808], [3.89, 0.918, 22.706], [5.417, 9.753, 19.833], [9.274, 4.458, 20.719], [5.748, 3.907, 16.731], [5.104, 3.139, 14.775], [9.486, 7.966, 24.394], [9.378, 7.839, 20.741], [3.128, 4.468, 24.57], [3.139, 7.828, 20.919], [1.073, 0.21, 18.827], [2.581, 9.682, 22.769], [9.933, 9.846, 20.664], [6.025, 4.684, 18.745], [10.274, 0.587, 16.912], [4.953, 9.735, 22.022], [0.76, 0.966, 25.467], [8.794, 0.941, 20.599], [8.617, 4.488, 18.742], [0.686, 7.866, 21.623], [3.958, 3.518, 17.889], [1.799, 2.713, 24.618], [0.759, 7.96, 25.465], [8.746, 7.716, 18.791], [1.713, 9.472, 20.506], [7.82, 6.079, 20.953], [2.449, 5.462, 18.906], [2.636, 2.752, 22.827], [5.427, 7.074, 16.778], [9.743, 5.718, 16.877], [7.35, 0.811, 17.537], [3.401, 7.019, 13.834], [9.794, 3.196, 16.945], [1.926, 3.0, 18.998], [8.119, 0.447, 16.3], [6.481, 2.082, 17.411], [0.045, 7.486, 17.615], [7.66, 4.392, 16.435], [2.702, 9.12, 14.866], [0.45, 4.684, 14.323], [4.24, 4.733, 13.125], [2.542, 4.173, 18.124], [1.156, 7.962, 19.155], [1.836, 4.319, 16.822], [4.933, 7.256, 18.207], [3.967, 3.351, 13.789], [2.276, 7.622, 14.798], [6.949, 7.068, 16.935], [0.859, 3.023, 15.455], [6.492, 10.195, 18.144], [0.981, 7.411, 13.963], [3.446, 9.772, 19.42], [8.977, 4.448, 17.242], [2.057, 7.084, 16.169], [3.806, 2.463, 12.498]]}, "run_times": ["melt and quench of 2 cells with the learned potential PET-MAD, 64 runs (171 atoms): 2,041 to 5,690 s each on 4 vCPUs (AMD EPYC, Intel Xeon).", "r²SCAN relaxation, 128 runs (171 atoms): 149 to 889 s each on 16 vCPUs (AMD EPYC, Intel Xeon).", "HSE06 single point, 4 runs (171 atoms): 454 to 640 s each on 16 vCPUs (AMD EPYC, Intel Xeon)."]}